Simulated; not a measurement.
{"formula": "Ba3Mn2RuO9", "space_group": "R3m", "property": "orbital make-up of the electronic states", "method": {"name": "r²SCAN+U (U = 1.7 eV on Mn), with Löwdin's projections of the states", "program": "our DFT code", "known_error": "In our tests on eleven compounds of Cr to Ni, VASP's U, which acts on other orbitals than our DFT code's, gave the d states 1 to 9 points more of the valence edge, in one made the lowest empty state another band's, and moved the d states' centre up by up to 0.4 eV and the anion's p down by up to 0.6 in the five where those were compared, while another choice of orbitals often changes a share by 10 to 60% of itself."}, "notes": ["Our DFT code projects the states on free atoms' orbitals, made orthogonal by Löwdin's method, and our own script averages over energy, so counts and shares are approximate.", "A shell's centre is the mean energy of the middle 80% of its filled states, over all its element's atoms, and its marks are the means around their 10% and 90% points. Its count includes its share of the bonds, so a formally empty shell has one too.", "What a shell has below the lowest energy that is counted, as in the 2s bands of N, O and F, is left out, so its count can be short.", "Energies are from the valence-band top, and states are counted down to −12 eV, or −17 for Ba 5p. A shell may have gaps between its marks, so its centre is a mean and needn't be a level. Weight in a distant band can pull a mark far out, and the centre too.", "The U lowers the filled states of the shell that it acts on and raises the empty ones, so these figures depend on its size.", "The shares of the highest filled and the lowest empty state are means over any states that are degenerate with them. Those within 0.3 eV can differ, since a flatter band nearby can outweigh that state.", "The rest of the states lies in shells that aren't named, such as most elements' outer s, or in no orbital, as between the atoms. Most metals' empty p shells aren't projected on, so their neighbours' counts and shares take in part of that weight.", "The empty d shell of Ba is projected on for the shares, and not for the counts.", "The d shell of Ba is wide enough to take in part of the neighbours' states, so its weight in the filled states can be too high.", "These states are calculated without spin–orbit coupling, which would split Ba 5p.", "The remaining notes are on the crystal's structure and ground state.", "r²SCAN+U can choose the wrong magnetic order, or give one to a crystal that really has none."], "caution": "The crystal's structure or ground state is in some doubt; see the notes after the results.", "values": {"filled_shells": {"Ba 5p": {"electrons_per_atom": 5.9, "centre_eV": -12.23, "lower_mark_eV": -12.5, "upper_mark_eV": -11.1}, "Mn 3d": {"electrons_per_atom": 4.8, "centre_eV": -5.24, "lower_mark_eV": -6.9, "upper_mark_eV": -2.5}, "Ru 4d": {"electrons_per_atom": 5.8, "centre_eV": -4.1, "lower_mark_eV": -6.8, "upper_mark_eV": -0.4}, "O 2p": {"electrons_per_atom": 5.0, "centre_eV": -3.93, "lower_mark_eV": -6.4, "upper_mark_eV": -2.1}}, "shares_within_0.3_eV_of_the_valence_band_top_percent": {"Ru 4d": 55, "O 2p": 33, "Mn 3d": 7, "Ba 5d": 3, "the rest": 2}, "shares_within_0.3_eV_of_the_conduction_band_bottom_percent": {"Ru 4d": 60, "O 2p": 28, "Mn 3d": 7, "Ba 5d": 3, "the rest": 2}, "shares_of_the_highest_filled_state_percent": {"Ru 4d": 55, "O 2p": 37, "Mn 3d": 5, "Ba 5d": 1, "the rest": 2}, "shares_of_the_lowest_empty_state_percent": {"Ru 4d": 54, "O 2p": 26, "Mn 3d": 13, "Ba 5d": 5, "the rest": 3}}, "structure": {"cell": {"a": 5.711, "c": 21.327}, "sites": [["Ba", "3a", 0, 0, 0], ["Ba", "3a", 0, 0, 0.217], ["Ba", "3a", 0, 0, 0.4371], ["Mn", "3a", 0, 0, 0.7204], ["Mn", "3a", 0, 0, 0.8366], ["Ru", "3a", 0, 0, 0.6014], ["O", "9b", 0.1466, 0.8534, 0.7776], ["O", "9b", 0.1706, 0.8294, 0.5508], ["O", "9b", 0.1831, 0.8169, 0.3302]], "relaxed_in": "r²SCAN+U (U = 1.7 eV on Mn)", "starting_structure": "a calculated one from the Materials Project"}, "ground_state": {"method": "r²SCAN+U", "program": "our DFT code", "energy_above_hull_meV_per_atom": 12, "magnetic_order": "antiferromagnetic", "kind_of_order_is_decided_in_this_method": false}, "notes_on_the_results": {"notes": ["The highest energy at which Ba 5p holds most of the states is −11.85 eV, and the next band begins 4.35 eV above that.", "The remaining notes are on the crystal's structure and ground state.", "The magnetic order is in doubt, since the runs that ranked the orders may have filled the orbitals differently.", "In its magnetic order, a distortion strains the crystal by up to 0.7% and shifts atoms by up to 0.03 Å, which is averaged out in the structure that is given.", "The electrons with a U may settle in several states, and this is the lowest that a search found in this cell.", "The crystal has moments on Ru, which has no U, and in our tests on such compounds the gap in r²SCAN+U was typically a third of HSE06's.", "The ground state leaves out spin–orbit coupling, which is strong on Ru, and can change or remove the moments, and with them the order and any gap."]}, "run_times": {"this_property": ["Our DFT code, r²SCAN+U single point with density of states, 2 runs (30 atoms, 80 k-points, 480-point k-mesh for the density of states, spin-polarised): 10 to 15 min each on 16 vCPUs.", "Of these, the runs added for the analysis of the shells (methods run: r²SCAN+U) used 4.1 vCPU-hours.", "Of these, the runs added for the analysis of the band edges (methods run: r²SCAN+U) used 2.7 vCPU-hours.", "A calculation may also rest on runs that weren't added for it."]}}